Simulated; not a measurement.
{"formula": "Pd6Cu3Ag2", "space_group": "R-3m", "property": "optical response and colour of a metal", "method": {"name": "r²SCAN", "program": "dft", "known_error": "In our tests on 21 metals, its reflectance near 633 nm missed the measured one by 4 percentage points in the median, but by 19 to 28 in copper, TiN and AuAl₂, and in an earlier test by 38 in VN."}, "notes": ["The spectrum is that of independent particles, without local fields or spin–orbit coupling. The free electrons' damping isn't calculated, but taken as 0.1 eV. The transitions between bands are smeared by 0.1 eV, and their lifetimes, which would smooth peaks and dips, are left out.", "A reflectance is a flat surface's at normal incidence, and the colour is that of its mirror reflection in daylight. They and ε are means over polarisations. The film is free-standing and has that mean ε, and the sunlight is AM1.5G. The sphere is far smaller than the wavelength, and a value for a range is a mean over photon energy.", "r²SCAN puts the filled d bands of Cu too high, so any transitions from them begin too low, in a true metal by some tenths of an eV.", "The lowest plasmon is taken as the first energy at which ε₁ rises through zero with an ε₂ under 2, or under 5 if that zero is sharp."], "values": {"unscreened_plasma_energy_of_free_electrons_eV": 6.1, "least_unscreened_plasma_energy_over_polarisations_eV": 5.0, "polarisation_of_plasmon_and_onset": "across c", "lowest_plasmon_eV": null, "interband_onset_eV": null, "reflectance_percent": {"450 nm": 57, "550 nm": 61, "633 nm": 65, "650 nm": 66}, "permittivity_at_633_nm": {"ε1": -10, "ε2": 17}, "interband_ε2": {"0.5 eV": 45, "0.75 eV": 37, "1 eV": 31, "1.25 eV": 25, "1.5 eV": 21, "2 eV": 16, "3 eV": 9.7, "5 eV": 5.3}, "plasmonic_quality_−ε1/ε2_at_633_nm": 0.6, "colour_CIELAB": {"L*": 83, "a*": 1, "b*": 4, "C*": 4}, "sunlight_absorbed_by_an_opaque_piece_percent": 31, "daylight_through_a_10_nm_film_percent": 28, "width_of_hyperbolic_range_eV": 0.0, "absorption_of_a_small_sphere_in_water_um2_per_um3": {"400 to 700 nm": 20, "700 to 1350 nm": 4.5}, "mean_interband_ε2_from_800_to_2500_nm": 31}, "structure": {"cell": {"a": 2.757, "c": 72.532}, "sites": [["Pd", "6c", 0, 0, 0.0858], ["Pd", "6c", 0, 0, 0.1826], ["Pd", "6c", 0, 0, 0.362], ["Cu", "3a", 0, 0, 0], ["Cu", "6c", 0, 0, 0.276], ["Ag", "6c", 0, 0, 0.4518]], "relaxed_in": "r²SCAN", "starting_structure": "a calculated one from the Alexandria database"}, "ground_state": {"method": "r²SCAN", "program": "dft", "energy_above_hull_meV_per_atom": 33, "magnetic_order": "none"}, "notes_on_the_results": {"notes": ["The free electrons' plasma energy is 6.10 eV (6.6 across c and 5.0 along c). The plasmon is given for light polarised across c, where the crystal conducts best. That polarisation's ε₁ first rises through zero at 7.37 eV, but with an ε₂ of 2.4 that is too damped to count as a plasmon. With such a loss a zero counts only if its width is under a fifth of its energy, and this one's width is 3.91 eV. That polarisation has no plasmon up to 24 eV.", "For light polarised across c, the ε₂ of the transitions between bands is already over 1 at 0.3 eV, the lowest energy that is looked at, so no onset is given.", "The absorption of a small sphere of it in water has no strong, clear peak between 0.5 and 5 eV, but rises to 88 μm² per μm³ by 5 eV. The sphere's plasmon needs ε₁ near −3.5 and a small ε₂."]}, "run_times": {"this_property": ["r²SCAN single point with independent-particle optics (11 atoms, 484 k-points, 188 bands, k·p interpolation between the k-points): 5.6 min on 4 vCPUs (Intel Xeon)."]}}